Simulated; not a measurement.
{"material": "amorphous SiO₂/largely crystalline HfO₂ with an oxide layer of 75% Ta and 25% Be", "family": "dipole layers between amorphous silica and largely crystalline hafnia", "design": {"dopant": "Ta", "codopant": "Be", "share": 25}, "added_cations_1e14_per_cm2": {"Be": 1.81, "Ta": 5.44}, "method": "Learned potentials made this structure. NEP89 quenched the two films, and PET-MAD relaxed them, and then, with every mass set to 25 u, melted the middle of the stack at 5000 K, held it at 3200 K for 4.5 ps, cooled it to 1400 K in 9 ps and then to 100 K, and relaxed it. r²SCAN at 500 eV (PAW, Γ point, dipole correction) then relaxed it for up to 12 steps, towards 0.12 eV/Å. Atoms tagged 0 stayed where the potentials put them, and those tagged 2 moved as one body. The undoped stacks' and crystalline oxides' values were calculated beforehand in the DFT code, with the same PAW files. A threshold shift is the vacuum step of a blank, which is the same stack with a layer of HfO₂, less this stack's.", "check_against_measurements": "This method missed its check: for six elements, differences between mean shifts were 0.32 V off, where 0.25 was allowed and predicting no change gives 0.44. That supports a large change's direction, and not its size. The other quantities are unchecked. No measured shift was compared for Be.", "limits": "There is no silicon channel, gate metal or fixed charge, and the layer was put at the interface by hand. The potentials have no explicit long-range electrostatics. PET-MAD's energies favour large dipoles more than r²SCAN's do, so it probably exaggerates differences between layers. The slab's free faces can set its gap. The melt's height is fixed by an assumed volume for each oxide, which the added thickness mostly repeats.", "note": "This is one small glass. Its step scatters from glass to glass by 0.6 to 1.2 V, depending on the layer, so only the mean of many is a prediction. A state's shares are as the DFT code divides it among the atoms, and another division would give other shares.", "zero_of_the_shifts": "The blank only adds HfO₂ to HfO₂, which should shift nothing, yet its vacuum step lies 0.26 ± 0.05 V from that of the stack with no layer, for an unknown cause. So the zero of these shifts is unsure by about that much, and those from the blank were mostly more negative than the measured ones. This layer's mean shift is negative from the blank and positive from the stack with no layer, so the calculation doesn't show which way it moves a threshold.", "threshold_shift_of_all_cells_V": {"mean": -0.051, "standard_error": 0.069, "cells": 128, "mean_from_the_stack_with_no_layer": 0.214}, "r2SCAN": {"vacuum_step_hafnia_less_silica_eV": -0.662, "slab_gap_eV": 3.271, "highest_filled_state_shares": {"O": 0.96, "Si": 0.0, "Hf": 0.04, "Be": 0.0, "Ta": 0.0}, "lowest_empty_state_shares": {"O": 0.36, "Si": 0.01, "Hf": 0.06, "Be": 0.0, "Ta": 0.57}, "threshold_shift_V": -0.628, "largest_force_left_eV_per_angstrom": 0.09, "dopants": {"Be": {"effective_coordination_number": 2.86, "oxygen_bond_angstrom": 1.537, "share_of_its_oxygens_on_Si": 0.5, "share_of_its_oxygens_on_Hf": 0.33}, "Ta": {"effective_coordination_number": 4.48, "oxygen_bond_angstrom": 1.903, "share_of_its_oxygens_on_Si": 0.36, "share_of_its_oxygens_on_Hf": 0.48}}, "Si_O_Si_bridges": 40, "oxygens_on_one_Si": 16, "O_O_bonds": 0}, "structure_from_the_learned_potentials": {"cell_angstrom": [10.5, 10.5, 29.0], "elements": "O O O Si O Si Si Si Si O O O Si O O Si O O Si O Si O O Si O Si O Si O Si O O O O O Si O O Si O Si O O O O O O Si O O O O O O O Si O Si Si Si Si O Si O O O O O Si O O O O Hf O Hf Hf O O O O O O O O O Hf Hf O O O Hf O Hf O O O O Hf O Hf O O O Hf O Hf Hf O O O O Hf Hf Hf O Hf Hf O Hf O O O Hf Hf Hf O O O Hf O Hf O O O O O O O O Hf O O O O O O Be O O O O Ta O O O Ta Ta O Ta Be O O O O O Ta Ta O", "tags": "1010011110010111110000110000100011111101010100100001000111101011010101002212212212222111212111222221221121112122122111121111221212211121211112221111111111111111111111111", "positions_angstrom": [[2.748, 5.104, 10.213], [8.64, 5.703, 7.448], [2.271, 9.804, 9.076], [5.654, 4.928, 6.638], [6.681, 10.021, 8.748], [6.126, 1.042, 9.066], [10.468, 3.725, 11.352], [3.695, 6.262, 10.881], [1.558, 4.776, 9.133], [6.353, 4.644, 8.085], [8.553, 8.902, 7.33], [9.223, 2.707, 11.451], [1.719, 0.686, 8.429], [8.228, 9.657, 12.392], [5.82, 8.826, 11.194], [9.601, 9.486, 11.507], [4.904, 1.088, 10.19], [0.195, 0.167, 11.798], [2.967, 1.622, 5.86], [2.766, 3.223, 5.549], [8.082, 9.222, 8.827], [2.188, 3.916, 7.918], [9.999, 7.544, 18.545], [1.323, 1.229, 11.344], [8.873, 7.211, 5.301], [7.969, 4.474, 8.295], [9.904, 9.843, 5.289], [2.728, 4.519, 6.503], [1.189, 2.766, 12.015], [0.227, 0.651, 5.83], [0.451, 7.987, 6.671], [4.494, 1.259, 5.367], [4.271, 2.753, 12.359], [9.208, 9.635, 9.908], [8.133, 4.378, 9.879], [3.132, 8.455, 9.117], [1.308, 1.505, 9.748], [7.357, 7.794, 9.348], [8.563, 2.838, 5.907], [1.474, 5.091, 13.644], [8.208, 5.837, 5.877], [7.313, 1.871, 9.791], [2.876, 1.287, 7.454], [0.094, 5.044, 16.607], [8.455, 3.114, 7.521], [5.592, 3.574, 5.773], [4.025, 4.736, 14.672], [9.53, 8.482, 6.117], [0.432, 0.506, 7.446], [6.58, 5.996, 5.83], [1.726, 0.815, 5.168], [2.89, 7.657, 10.533], [4.114, 5.325, 6.764], [0.811, 6.047, 8.457], [7.326, 1.817, 5.492], [5.894, 4.752, 18.931], [2.782, 0.683, 11.769], [9.914, 3.567, 16.486], [5.826, 7.884, 9.866], [1.43, 6.865, 7.205], [4.31, 1.208, 11.711], [1.761, 5.754, 6.054], [7.772, 3.068, 10.801], [0.401, 3.93, 9.817], [8.563, 4.352, 5.222], [5.19, 6.424, 10.243], [5.712, 1.647, 7.606], [4.719, 8.601, 8.914], [5.797, 2.002, 6.035], [10.209, 8.03, 11.91], [2.737, 7.598, 7.835], [9.898, 2.016, 5.526], [8.248, 3.018, 22.019], [9.722, 10.017, 23.403], [8.169, 6.176, 17.376], [9.724, 3.018, 23.403], [1.885, 8.267, 22.3], [4.258, 0.744, 19.418], [0.518, 4.766, 23.771], [2.998, 6.517, 22.016], [9.395, 3.215, 18.0], [5.719, 6.519, 21.822], [8.577, 1.269, 23.832], [3.326, 4.768, 23.83], [8.246, 6.521, 22.019], [1.73, 4.468, 20.104], [10.498, 3.379, 19.848], [0.022, 9.401, 17.371], [0.517, 8.268, 23.774], [9.743, 5.279, 19.778], [5.718, 10.018, 21.822], [2.55, 10.021, 19.407], [6.535, 9.885, 14.78], [4.052, 7.403, 18.005], [0.471, 3.017, 21.815], [5.766, 1.267, 23.779], [3.0, 3.018, 22.015], [8.577, 8.27, 23.832], [4.472, 3.016, 23.406], [1.899, 1.461, 20.227], [7.135, 1.269, 22.307], [3.325, 1.268, 23.829], [9.539, 6.573, 14.452], [1.122, 0.302, 18.165], [7.137, 4.768, 22.305], [5.758, 6.298, 18.439], [0.993, 6.502, 19.637], [5.844, 9.816, 19.72], [0.469, 10.016, 21.816], [0.809, 7.688, 16.399], [0.469, 6.518, 21.817], [8.578, 4.77, 23.831], [2.505, 8.712, 15.399], [7.133, 8.269, 22.309], [1.887, 4.766, 22.3], [1.637, 8.345, 20.172], [8.118, 6.585, 19.323], [8.194, 1.597, 18.645], [6.347, 5.568, 15.269], [4.469, 10.017, 23.406], [7.231, 8.273, 20.089], [2.811, 2.443, 17.657], [4.561, 4.184, 19.549], [4.869, 6.596, 14.215], [1.886, 1.268, 22.299], [9.722, 6.518, 23.403], [2.529, 6.344, 18.429], [5.766, 4.767, 23.776], [3.433, 0.048, 15.215], [4.47, 6.516, 23.406], [5.721, 3.017, 21.821], [2.006, 1.354, 16.174], [3.961, 7.273, 15.94], [8.785, 10.294, 18.023], [3.324, 8.268, 23.828], [0.938, 10.109, 15.693], [0.517, 1.268, 23.771], [7.335, 1.331, 16.68], [2.838, 9.06, 17.534], [6.861, 1.085, 19.991], [3.403, 2.603, 19.488], [2.997, 10.018, 22.016], [8.246, 10.019, 22.019], [5.765, 8.268, 23.781], [6.005, 2.84, 14.502], [5.165, 0.378, 12.835], [7.152, 4.862, 19.988], [4.493, 10.199, 14.172], [8.606, 3.771, 15.529], [6.352, 3.737, 17.686], [6.745, 3.351, 11.953], [3.876, 5.886, 12.449], [6.758, 3.886, 15.794], [0.296, 2.358, 15.999], [2.494, 2.506, 14.579], [1.698, 7.725, 13.813], [7.355, 9.966, 16.474], [9.673, 6.717, 16.354], [6.623, 7.312, 13.346], [2.908, 3.908, 13.518], [5.778, 2.961, 12.991], [6.087, 9.35, 17.667], [4.232, 8.64, 19.64], [10.219, 5.198, 11.934], [9.541, 1.695, 20.019], [4.469, 8.64, 13.81], [6.473, 9.077, 12.929], [0.336, 6.636, 13.112], [8.805, 8.652, 16.174]]}, "structure_after_r2SCAN": {"cell_angstrom": [10.5, 10.5, 29.0], "elements": "O O O Si O Si Si Si Si O O O Si O O Si O O Si O Si O O Si O Si O Si O Si O O O O O Si O O Si O Si O O O O O O Si O O O O O O O Si O Si Si Si Si O Si O O O O O Si O O O O Hf O Hf Hf O O O O O O O O O Hf Hf O O O Hf O Hf O O O O Hf O Hf O O O Hf O Hf Hf O O O O Hf Hf Hf O Hf Hf O Hf O O O Hf Hf Hf O O O Hf O Hf O O O O O O O O Hf O O O O O O Be O O O O Ta O O O Ta Ta O Ta Be O O O O O Ta Ta O", "tags": "1010011110010111110000110000100011111101010100100001000111101011010101002212212212222111212111222221221121112122122111121111221212211121211112221111111111111111111111111", "positions_angstrom": [[2.748, 5.102, 10.227], [8.64, 5.703, 7.448], [2.275, 9.806, 9.08], [5.654, 4.928, 6.638], [6.681, 10.021, 8.748], [6.126, 1.04, 9.053], [10.441, 3.73, 11.361], [3.736, 6.252, 10.858], [1.562, 4.779, 9.138], [6.353, 4.644, 8.085], [8.553, 8.902, 7.33], [9.216, 2.684, 11.424], [1.719, 0.686, 8.429], [8.26, 9.581, 12.337], [5.855, 8.742, 11.202], [9.622, 9.48, 11.457], [4.875, 1.081, 10.13], [0.19, 0.172, 11.783], [2.967, 1.622, 5.86], [2.766, 3.223, 5.549], [8.082, 9.222, 8.827], [2.188, 3.916, 7.918], [10.047, 7.697, 18.592], [1.307, 1.239, 11.328], [8.873, 7.211, 5.301], [7.969, 4.474, 8.295], [9.904, 9.843, 5.289], [2.728, 4.519, 6.503], [1.169, 2.766, 11.997], [0.227, 0.651, 5.83], [0.451, 7.987, 6.671], [4.494, 1.259, 5.367], [4.275, 2.765, 12.264], [9.233, 9.648, 9.866], [8.143, 4.376, 9.872], [3.145, 8.458, 9.114], [1.296, 1.519, 9.731], [7.372, 7.785, 9.321], [8.563, 2.838, 5.907], [1.537, 5.139, 13.472], [8.208, 5.837, 5.877], [7.304, 1.867, 9.786], [2.876, 1.287, 7.454], [0.176, 5.151, 16.343], [8.455, 3.114, 7.521], [5.592, 3.574, 5.773], [3.998, 4.736, 14.656], [9.53, 8.482, 6.117], [0.432, 0.506, 7.446], [6.58, 5.996, 5.83], [1.726, 0.815, 5.168], [2.928, 7.654, 10.533], [4.114, 5.325, 6.764], [0.811, 6.047, 8.457], [7.326, 1.817, 5.492], [6.048, 4.827, 18.887], [2.769, 0.689, 11.74], [10.003, 3.672, 16.326], [5.841, 7.866, 9.842], [1.43, 6.865, 7.205], [4.297, 1.212, 11.646], [1.761, 5.754, 6.054], [7.771, 3.066, 10.782], [0.398, 3.958, 9.836], [8.563, 4.352, 5.222], [5.197, 6.394, 10.15], [5.712, 1.647, 7.606], [4.73, 8.611, 8.908], [5.797, 2.002, 6.035], [10.299, 8.037, 11.785], [2.737, 7.598, 7.835], [9.898, 2.016, 5.526], [8.388, 3.137, 21.93], [9.862, 10.136, 23.314], [8.319, 6.231, 17.338], [9.864, 3.136, 23.315], [2.025, 8.386, 22.211], [4.375, 0.868, 19.334], [0.658, 4.884, 23.682], [3.138, 6.636, 21.927], [9.559, 3.392, 17.871], [5.859, 6.638, 21.733], [8.717, 1.387, 23.743], [3.466, 4.886, 23.741], [8.386, 6.639, 21.931], [1.872, 4.572, 20.005], [10.637, 3.463, 19.753], [0.028, 9.522, 17.429], [0.657, 8.387, 23.685], [9.879, 5.365, 19.709], [5.858, 10.136, 21.734], [2.698, 10.123, 19.339], [6.785, 9.955, 14.677], [4.191, 7.484, 17.967], [0.611, 3.135, 21.727], [5.906, 1.386, 23.69], [3.14, 3.136, 21.926], [8.717, 8.388, 23.743], [4.612, 3.135, 23.317], [2.004, 1.597, 20.124], [7.275, 1.387, 22.218], [3.465, 1.387, 23.74], [9.56, 6.724, 14.368], [1.257, 0.374, 18.106], [7.277, 4.887, 22.217], [5.92, 6.366, 18.363], [1.102, 6.608, 19.579], [5.977, 9.949, 19.644], [0.609, 10.135, 21.728], [0.868, 7.777, 16.474], [0.609, 6.637, 21.728], [8.718, 4.889, 23.742], [2.496, 8.716, 15.421], [7.273, 8.388, 22.22], [2.027, 4.884, 22.211], [1.773, 8.457, 20.08], [8.24, 6.696, 19.282], [8.153, 1.941, 18.524], [6.315, 5.397, 15.353], [4.609, 10.136, 23.318], [7.354, 8.4, 20.002], [2.923, 2.514, 17.521], [4.676, 4.292, 19.439], [4.933, 6.534, 14.256], [2.026, 1.386, 22.211], [9.862, 6.637, 23.314], [2.657, 6.461, 18.382], [5.906, 4.885, 23.687], [3.356, 0.042, 15.022], [4.61, 6.635, 23.317], [5.861, 3.135, 21.733], [2.036, 1.382, 16.102], [4.023, 7.297, 15.908], [8.891, 10.679, 17.794], [3.464, 8.386, 23.739], [0.938, 10.137, 15.71], [0.657, 1.387, 23.682], [7.285, 1.572, 16.538], [3.019, 9.16, 17.464], [6.965, 1.21, 19.901], [3.499, 2.72, 19.356], [3.137, 10.136, 21.927], [8.386, 10.137, 21.93], [5.905, 8.386, 23.692], [5.975, 2.785, 14.426], [5.146, 0.364, 12.749], [7.291, 4.947, 19.95], [4.327, 10.164, 13.928], [8.667, 3.787, 15.385], [6.608, 3.715, 17.76], [6.743, 3.372, 11.922], [3.98, 5.884, 12.417], [6.833, 3.688, 15.76], [0.369, 2.423, 15.899], [2.508, 2.527, 14.48], [1.709, 7.727, 13.823], [7.463, 10.156, 16.391], [9.734, 6.834, 16.269], [6.697, 7.259, 13.429], [2.944, 3.925, 13.433], [5.764, 2.954, 12.93], [6.213, 9.506, 17.573], [4.38, 8.751, 19.573], [10.13, 5.18, 11.969], [9.524, 1.889, 19.888], [4.584, 8.629, 13.763], [6.504, 9.007, 12.947], [0.355, 6.674, 13.032], [8.852, 8.739, 16.217]]}, "run_times": ["melt and quench of 2 cells with the learned potential PET-MAD, 64 runs (169 atoms): 2,091 to 5,476 s each on 4 vCPUs (AMD EPYC, Intel Xeon).", "r²SCAN relaxation, 128 runs (169 atoms): 141 to 1,250 s each on 16 vCPUs (AMD EPYC, Intel Xeon).", "HSE06 single point, 4 runs (169 atoms): 439 to 1,078 s each on 16 vCPUs (AMD EPYC, Intel Xeon)."]}